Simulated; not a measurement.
{"formula": "RuSi64", "space_group": "P-43m", "property": "Bader charges", "method": {"name": "r²SCAN, with Bader's analysis of the density", "program": "our DFT code", "known_error": "In our tests on over 100 crystals, our DFT code's and VASP's mean charges of an element differed by 0.01 e in the median, and by about 0.3 e at most, in perchlorates, where our DFT code's match a calculation with all the electrons."}, "notes": ["Sites are numbered by element in the order of the structure's list, and are given only where an element's atoms differ by 0.05 e or more.", "A Bader charge is not an oxidation state: in a salt it's usually smaller, and in an alloy it also counts how the atoms share the space.", "Our own script averages the atoms' charges, and gives any maximum of the density on a bond between two like atoms of a non-metal or metalloid to those atoms.", "The remaining notes are on the crystal's structure and ground state.", "In an intermetallic compound, boride, carbide or silicide of a transition metal, the gap in r²SCAN can be too wide as well as too narrow.", "r²SCAN can choose the wrong magnetic order, or give one to a crystal that really has none."], "caution": "The crystal's structure or ground state is in some doubt; see the notes after the results.", "structure": {"cell": {"a": 10.895}, "sites": [["Ru", "1a", 0, 0, 0], ["Si", "4e", 0.1294, 0.1294, 0.1294], ["Si", "4e", 0.2526, 0.2526, 0.2526], ["Si", "4e", 0.6249, 0.6249, 0.6249], ["Si", "4e", 0.7497, 0.7497, 0.7497], ["Si", "6f", 0.2501, 0, 0], ["Si", "6g", 0.2501, 0.5, 0.5], ["Si", "12h", 0.2496, 0.5, 0], ["Si", "12i", 0.1252, 0.1252, 0.6258], ["Si", "12i", 0.3756, 0.3756, 0.1245]], "relaxed_in": "r²SCAN", "starting_structure": "a calculated one from the Open Quantum Materials Database"}, "values": {"mean_charges_e": {"Ru": -0.41, "Si": 0.01}, "charges_of_unlike_sites_e": {"Si1": 0.03, "Si2": 0.07, "Si3": 0.0, "Si4": 0.01, "Si5": -0.07, "Si6": 0.0, "Si7": 0.0, "Si8": 0.02, "Si9": 0.0}, "mean_basin_volumes_Å3": {"Ru": 17.9, "Si": 19.9}}, "ground_state": {"method": "r²SCAN", "program": "our DFT code", "energy_above_hull_meV_per_atom": 50, "magnetic_order": "antiferromagnetic", "kind_of_order_is_decided_in_this_method": false}, "notes_on_the_results": {"notes": ["The remaining notes are on the crystal's structure and ground state.", "The ground state leaves out spin–orbit coupling, which is strong on Ru, and can change or remove the moments, and with them the order and any gap."]}, "run_times": {"this_property": ["Our DFT code, r²SCAN single point with Bader charges (130 atoms, 16 k-points, spin-polarised): 5.2 min on 16 vCPUs (AMD EPYC)."]}}